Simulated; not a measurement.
{"property": "binding of a point defect to a dislocation", "host": "Ge", "host_structure": "diamond-cubic", "dislocation": "30° Shockley partial", "burgers_vector": "1/6⟨112⟩, 2.32 Å long", "line": "⟨110⟩", "glide_plane": "{111}", "form": "glide set, with its core atoms paired along the line", "defect": "P in place of Ge", "series": ["Substitutes for Ge, and its vacancy, at the 30° Shockley partial in Ge, by defect", "P in place of Ge at the dislocations of Ge, by dislocation", "Substitutional P at the 30° Shockley partial in diamond-cubic elements, by host"], "definition": "The defect's energy in the perfect crystal less that at its best place found at the core, each over the same cell without it, so that a positive value means attraction. The defect is defined by the atoms added and removed, and may take any shape. The main value has the Fermi level at the middle of each method's own gap, and on each side the charge that HSE06 makes stable there, among those found. The cores' own bands keep their filling.", "cell": "A periodic cell of 576 atoms, 16.1 Å long along the line, has two straight dislocations of opposite sign, joined by a ribbon of intrinsic stacking fault. Each lies 19 Å from the nearest other, and the cell was strained to cancel its mean stress, except along the line. One dislocation takes the defect.", "method": "Plane-wave PAW DFT in our DFT code, at 0 K, with no vibrations or spin–orbit coupling. Every run has a cutoff of 330 eV (the middle of its fade, and below the program's default for many elements), with our DFT code's larger frozen core for Ge, and Gaussian smearing of 0.01 eV. r²SCAN relaxed the structures, at its own lattice. The values in HSE06 and a dielectric-dependent r²SCAN hybrid (5.6% exact exchange, which is 1/ε∞ in r²SCAN) are single points on those. Each supercell's energy follows our DFT code's search for lower electronic states, magnetic ones included. The reference is a perfect supercell of 576 atoms with the same length along the line. Forces are under 0.02 eV/Å, at the k-point (¼, ¼, ¼). Charged cells have Kumagai and Oba's correction, with r²SCAN's static permittivity (a mean of 17.7), and the two cells are aligned by the potential at the atoms farthest from the cores. A charge counts only where our own test finds its carriers bound to the defect, and not spread through the cell or along a core. A carrier that only a hybrid's own relaxation would trap is missed.", "search": "At the core the learned potential PET-MAD made 79 relaxations, from unlike sites and from random leaps. At each charge of the main search another learned potential relaxed 59 starts. DFT relaxed 15 structures: the lowest of those and some sites picked for their strain or bonding, and at other charges its own lowest and some with a bond opened. The perfect crystal was searched likewise, with 5 in DFT.", "known_errors": "This kind of calculation missed its small check against measurements. In Si, r²SCAN binds neutral O 44% and neutral B 90% more strongly than measured, and neutral Au 53% more weakly, though measurements average over sites. A weaker check of sites, mostly against images of nitride alloys, passed with 9 of 10: in eight cases in GaN, AlN and diamond (four from one experiment) r²SCAN puts the solute on the observed side of the core, as its size alone would, and in GaN it picks the dislocation that gathers more Al, but not the one that gathers more Mg. Binding energies in other hosts, and the charge levels, are unchecked. In 15 repeats, a cell with 1.8 times the atoms changed r²SCAN's binding by 0.025 eV (3%) on average, and by up to 0.08 eV (20%) for a charged dopant in GaAs. In 5, a longer line changed it by 0.016 eV (1%) on average. In 29 random cases, two searches from different seeds, one twice as wide and neither with exchanges of atoms, gave main values within 0.05 eV in 25. For a vacancy and an interstitial in SiC they differed by 0.6 and 0.7 eV (19 and 66%). In 6 cases the energy at some charge differed by over 0.1 eV, so the other charges and the levels are less sure. On 67 bindings in 14 semiconductors, r²SCAN in VASP differed by 0.024 eV (2%) on average, and at most by 0.18 eV (43%), for Cu in InP. That leaves out five in which VASP ended in another spin state, and those in which it gave no value. In 58 tests of r²SCAN, PBEsol and RPBE on small cells, these settings gave forces within 0.5% of those at 600 eV with the default cores.", "doubts": ["Some of these results are doubtful; see the notes after them."], "charge": {"at_the_core": 1, "in_the_perfect_crystal": 1}, "binding_energy_eV": {"r²SCAN": 0.28, "HSE06": 0.3, "dielectric-dependent r²SCAN hybrid": 0.29}, "agreement": "All find attraction. They span 0.02 eV, or 7% of their mean size.", "by_charge": {"+1": {"r²SCAN at the core": "4 Ge at 2.37–2.42 Å, 0.0 μB", "r²SCAN in the perfect crystal": "4 Ge at 2.43 Å, 0.0 μB", "binding_eV": {"r²SCAN": 0.28, "HSE06": 0.3}}, "0": {"r²SCAN at the core": "leaves electrons in a band", "r²SCAN in the perfect crystal": "leaves electrons in a band"}, "−1": {"r²SCAN at the core": "3 Ge at 2.35–2.37 Å, 0.0 μB, but not stable while the clean core is neutral, so the core itself may hold these carriers", "r²SCAN in the perfect crystal": "3 Ge at 2.34 Å, 0.0 μB, and metastable, as freeing carriers to a band gains 1.23 eV"}, "−3": {"r²SCAN at the core": "leaves electrons in a band", "r²SCAN in the perfect crystal": "not calculated"}}, "charge_levels": {"about": "Transitions between the charges that count, in eV above the perfect crystal's valence edge, so with no shallow, hydrogen-like ones. HSE06 has only the charges that r²SCAN makes stable in or near its gap, at the core or in the crystal. The core's are given only within the window in which the clean core stays neutral, as judged by the clean array's bands and by opening a bond to trap two carriers.", "r²SCAN": {"crystal's_gap": 0.34, "in_the_perfect_crystal": "none found", "window": [0.09, 0.23], "at_the_core": "none found", "binding_eV_with_the_Fermi_level_at_the_window's_ends": [0.28, 0.28]}, "HSE06": {"crystal's_gap": 0.77, "in_the_perfect_crystal": "none found", "window": [0.11, 0.61], "at_the_core": "none found", "binding_eV_with_the_Fermi_level_at_the_window's_ends": [0.3, 0.3]}}, "by_place": {"about": "r²SCAN's binding at each unlike place that it relaxed, with the charge +1 there and in the perfect crystal.", "columns": ["x from the core's middle (Å)", "y", "the clean site's volume (% over the crystal's)", "nearest atoms", "binding (eV)"], "rows": [[-1.1, 4.2, -4.8, "4 Ge at 2.37–2.42 Å", 0.28], [0.1, 3.3, -0.2, "4 Ge at 2.38–2.48 Å", 0.19], [0.1, 1.0, 2.3, "4 Ge at 2.37–2.55 Å", 0.17], [0.1, 1.0, 1.7, "4 Ge at 2.36–2.54 Å", 0.17], [11.2, -9.2, 0.1, "4 Ge at 2.43–2.44 Å", 0.0, "between the dislocations"], [-1.9, 0.0, 8.5, "4 Ge at 2.45–2.47 Å", -0.06]]}, "structures_in_r²SCAN": {"about": "Of the main states. Atoms are given in Å from the guest, with z along the line, and at the core y normal to {111}. The crystal's nearest neighbours are 2.46 Å apart. A Löwdin charge depends on its basis, and suits only a comparison of the two places.", "clean_core": {"period_ang": 8.03, "in_8.03_ang_of_line": {"rings_of_3_4_5_or_7_atoms": {"5": 3}, "atoms_without_their_four_usual_neighbours": {}}, "shortest_and_longest_bonds_ang": {"Ge–Ge": [2.41, 2.57]}, "least_and_greatest_bond_angle_deg": [90, 126]}, "at_the_core": {"ang_from_the_core's_middle": 4.3, "side": "the extra half-plane's (compressed)", "clean_site's_Voronoi_volume_percent_over_the_crystal's": -4.8, "clean_site's_neighbours": {"Ge": 4}, "electron's_potential_energy_at_the_clean_site_over_the_far_atoms'_eV": 0.17, "nearest_atoms": "4 Ge at 2.37–2.42 Å", "ang_off_its_site": 0.02, "host_atoms_that_moved_over_0.3_bonds": 0, "Lowdin_charge_e": 0.08, "moment_added_to_the_cell_muB": 0.0, "charge_correction_eV": 0.04, "atoms": ["P 0.00 0.00 0.00", "Ge 0.00 2.37 0.00", "Ge 1.17 -0.87 1.88", "Ge -2.21 -0.97 0.17", "Ge 1.14 -0.87 -1.95", "Ge 1.20 -3.24 1.23", "Ge 1.12 -3.24 -1.32", "Ge -3.37 -0.15 -1.84", "Ge -1.15 3.11 -2.02", "Ge 2.34 3.12 -0.12", "Ge 3.48 -0.08 1.77", "Ge -1.15 3.12 2.06", "Ge 0.04 -0.15 4.00", "Ge 0.04 -0.15 -4.03", "Ge -3.38 -0.15 2.19", "Ge 3.46 -0.09 -2.18", "Ge -2.17 -3.45 0.31"]}, "in_the_perfect_crystal": {"nearest_atoms": "4 Ge at 2.43 Å", "ang_off_its_site": 0.0, "host_atoms_that_moved_over_0.3_bonds": 0, "Lowdin_charge_e": 0.07, "moment_added_to_the_cell_muB": 0.0, "charge_correction_eV": 0.04, "atoms": ["P 0.00 0.00 0.00", "Ge 0.00 2.43 0.00", "Ge -2.29 -0.81 0.00", "Ge 1.15 -0.81 -1.99", "Ge 1.15 -0.81 1.99", "Ge 1.15 -3.28 -1.99", "Ge 2.33 3.26 0.00", "Ge 3.48 0.01 -1.99", "Ge 1.15 -3.28 1.99", "Ge 3.48 0.01 1.99", "Ge -1.17 3.26 2.02", "Ge -1.17 3.26 -2.02", "Ge -3.46 0.01 -2.02", "Ge -3.46 0.01 2.02", "Ge -2.29 -3.28 0.00", "Ge -0.02 0.01 -4.01", "Ge -0.02 0.01 4.01"]}}, "notes_on_the_results": {"doubts": ["Our DFT code warned of gap_may_close in HSE06 and the dielectric-dependent r²SCAN hybrid."]}, "run_times": ["r²SCAN relaxation of the host alone in the dipole's cell, with a search for lower electronic states, in our DFT code (576 atoms): 397 s on 32 vCPUs (AMD EPYC).", "a search of a defect's sites and shapes, with the learned potential PET-MAD, 2 runs (576 atoms): 132 to 195 s each on 16 vCPUs (AMD EPYC, Intel Xeon).", "r²SCAN relaxation of the defect in the dipole's cell, with a search for lower electronic states, in our DFT code, 13 runs (576 atoms): 384 to 1,585 s each on 32 vCPUs (AMD EPYC).", "relaxations with a learned potential, and not DFT, 7 runs (576 atoms): 3 to 14 s each on one shared H100.", "r²SCAN relaxation of the defect in the dipole's cell, with a search for lower electronic states, in our DFT code, 2 runs (576 atoms): 30 to 31 s each on one H100.", "r²SCAN relaxation of the host after the guest has left, in the dipole's cell, with a search for lower electronic states, in our DFT code, 2 runs (576 atoms): 29 to 37 s each on one H100.", "HSE06 single point of the defect in the dipole's cell, with a search for lower electronic states, in our DFT code (576 atoms): 47 s on one H200.", "HSE06 single point of the host alone in the dipole's cell, with a search for lower electronic states, in our DFT code (576 atoms): 48 s on one H200.", "HSE06 single point of the defect in the dipole's cell, with a search for lower electronic states, in our DFT code (576 atoms): 52 s on one H100.", "r²SCAN relaxation of carriers that the clean core traps, in the dipole's cell, with a search for lower electronic states, in our DFT code, 2 runs (576 atoms): 408 to 462 s each on 32 vCPUs (AMD EPYC).", "dielectric-dependent r²SCAN hybrid single point of the defect in the dipole's cell, with a search for lower electronic states, in our DFT code (576 atoms): 57 s on one H200.", "dielectric-dependent r²SCAN hybrid single point of the host alone in the dipole's cell, with a search for lower electronic states, in our DFT code (576 atoms): 66 s on one H200.", "r²SCAN relaxation of the host alone in the perfect supercell, with a search for lower electronic states, in our DFT code (576 atoms): 359 s on 32 vCPUs (AMD EPYC).", "r²SCAN relaxation of the defect in the perfect supercell, with a search for lower electronic states, in our DFT code, 5 runs (576 atoms): 346 to 1,069 s each on 32 vCPUs (AMD EPYC).", "HSE06 single point of the defect in the perfect supercell, with a search for lower electronic states, in our DFT code (576 atoms): 54 s on one H100.", "HSE06 single point of the host alone in the perfect supercell, with a search for lower electronic states, in our DFT code (576 atoms): 46 s on one H200.", "dielectric-dependent r²SCAN hybrid single point of the defect in the perfect supercell, with a search for lower electronic states, in our DFT code (576 atoms): 58 s on one H200.", "dielectric-dependent r²SCAN hybrid single point of the host alone in the perfect supercell, with a search for lower electronic states, in our DFT code (576 atoms): 62 s on one H200."]}